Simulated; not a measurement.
{"formula": "Tl2Sr3I8", "space_group": "C2/m", "property": "lattice thermal conductivity", "of": {"temperature_K": 600}, "method": {"name": "the phonons' Boltzmann equation with three-phonon, four-phonon and isotope scattering, and wave-like tunnelling between branches, on forces from r²SCAN+rVV10", "program": "The DFT code, phono3py 4.13 and FourPhonon 1.3, with our own scripts for the force constants", "known_error": "In our tests near 300 K, some in PBEsol, crystals that were too anharmonic for this method or had imaginary modes came out at 0.3 to 4 times the measured value."}, "notes": ["The crystal is taken as perfectly ordered, and any mixing of its elements on one kind of site, as in a solid solution, would usually lower the conductivity, and greatly if their masses differ widely.", "An element's sites are numbered in the order in which the structure lists them.", "Wavevectors q are in the reciprocal axes of the conventional cell.", "The vibrations are calculated without spin–orbit coupling, which can shift them with such heavy atoms.", "The remaining notes are on the crystal's structure and ground state.", "Without spin–orbit coupling, the gap in r²SCAN+rVV10 of a halide of Tl or Pb is typically about 10% too narrow.", "With spin–orbit coupling a gap in r²SCAN+rVV10 is usually too narrow, so it needn't be nearer the real one than the gap without."], "caution": "Some of these results are doubtful; see the notes after them.", "structure": {"cell": {"a": 17.141, "b": 9.405, "c": 8.138, "beta": 108.31}, "sites": [["Tl", "4i", 0.2606, 0, 0.8394], ["Sr", "2a", 0, 0, 0], ["Sr", "4h", 0, 0.2598, 0.5], ["I", "4i", 0.112, 0, 0.4103], ["I", "4i", 0.379, 0, 0.5659], ["I", "8j", 0.1146, 0.2414, 0.9053]], "relaxed_in": "r²SCAN+rVV10", "starting_structure": "a calculated one from the Alexandria database"}, "values": {"conductivity_W_per_m_K": null}, "ground_state": {"method": "r²SCAN+rVV10", "program": "dft", "energy_above_hull_meV_per_atom": 56, "magnetic_order": "none"}, "notes_on_the_results": {"notes": ["The conductivity isn't settled, since in displacements as large as thermal motion's at 600 K the cubic forces are 45.0% of the harmonic ones, and we trust force constants of the lattice at rest only up to 30%. The fitted force constants give no imaginary phonon.", "Its phonons' widths are on average 17.9% of their frequencies, counting none as over 100%, where we trust this perturbation theory only up to 8%. Without four-phonon scattering, whose calculated rates are unsure once they are so high, the mean width would be 9.1%. The solution itself came to 0.19 W/(m K), as a mean over directions. That and the figures below may be far off, and count as no values. In our tests, crystals that were too anharmonic mostly came out at 0.4 to 0.9 times their measured conductivities, but CuI at 4 times. The force constants were fitted to the forces in 108 randomly displaced supercells, with Born charges found by perturbation theory with r²SCAN.", "By direction, the solution came to 0.18 W/(m K) along a, 0.20 along b and 0.20 along c, and its principal values are 0.18, 0.20 and 0.20. The lowest lies 7° from the normal to b and c.", "The heat capacity is 0.86 MJ/(m³ K). In displacements as large as classical thermal motion's, the cubic forces are 45% of the harmonic ones. The strongest bonds set that figure, which says little of a loosely held atom. Over all the modes, most of which carry little heat, the phonons' widths are on average 17.9% of their frequencies, and would be 9.1% without four-phonon scattering. Four-phonon collisions make 35% of the scattering of those that carry the heat.", "Half of the heat is carried by phonons below 14 cm⁻¹, and nine tenths below 71, in a spectrum that reaches 158 and whose widest gap runs from 94 to 115. Half is carried by free paths of over 2.5 nm, in modes that hold 1.6% of the heat capacity. Half is carried by phonons that are faster than 0.85 km/s, and half by those that live longer than 2.7 ps. These medians follow whichever modes still carry the heat, so more scattering can raise them.", "By frequency, in steps of 20 cm⁻¹ from zero, the shares of the heat are 61, 21, 6, 4, 1, 0 and 5%, with 3% above 140. By branch, counted from the lowest at each wavevector, the first 6 carry 19, 24, 18, 2, 3 and 4%, and the other 33 together 30%.", "These are the 8 modes with the largest shares of the heat on this mesh of 630 wavevectors, each with its number of equivalent wavevectors, its frequency, speed and lifetime, and their joint share: branch 3 at q = (0, 1/7, 0), ×2, 10 cm⁻¹, 1.8 km/s, 12 ps, 2.4%; branch 3 at q = (1/5, 0, 0), ×2, 9 cm⁻¹, 2.1 km/s, 12 ps, 2.4%; branch 3 at q = (1/5, 0, −1/9), ×2, 11 cm⁻¹, 2.0 km/s, 10 ps, 2.2%; branch 2 at q = (1/5, 1/7, 0), ×4, 7 cm⁻¹, 0.96 km/s, 20 ps, 1.8%; branch 3 at q = (0, 0, 1/9), ×2, 10 cm⁻¹, 2.0 km/s, 7.7 ps, 1.6%; branch 3 at q = (1/5, 1/7, 0), ×4, 12 cm⁻¹, 1.8 km/s, 4.5 ps, 1.4%; branch 2 at q = (0, 0, 1/9), ×2, 5 cm⁻¹, 1.0 km/s, 24 ps, 1.4%; branch 1 at q = (0, 0, 1/9), ×2, 4 cm⁻¹, 0.88 km/s, 31 ps, 1.3%. The modes nearest Γ also stand for the longer waves that the mesh misses, so their shares, and those of the lowest frequencies, depend on the mesh. The four-phonon rates are sampled at random, so the lifetime and share of a mode that is scattered mostly that way can be far off.", "It would be 25% higher without four-phonon scattering, the same with one isotope of each element, and the same by relaxation times, which treat every collision as resisting the flow. Tunnelling between modes gives 62% of it, or 0.12 W/(m K), which is left out of the shares of the heat above. Our own correction for the longest sound waves, which phono3py's mesh samples poorly, gives 4% of the conductivity. In grains of 100 nm, whose walls scatter every phonon, it is 0.18 W/(m K), or 95% as much. That includes 0.12 W/(m K) of tunnelling, which was calculated again with the walls' scattering added to the modes' widths. Of the heat in those grains, tunnelling aside, half is carried below 15 cm⁻¹ and nine tenths below 75, and the lowest three branches carry 58%. With tunnelling, the conductivity within such a grain is 0.17 W/(m K) along a, 0.19 along b and 0.19 along c. Tunnelling isn't calculated again for the mean values without four-phonon scattering and with one isotope of each element, but is held at 0.12 W/(m K).", "By the fitted force constants, the lowest optical mode at Γ is 22 cm⁻¹, with 77% of its kinetic energy on I (54% on I2 and 13% on I1), 12% on Tl and 11% on Sr; and the lowest mode of the waves that double the cell, at q = (1/2, 1/2, 1/2), is 9 cm⁻¹, with 69% of its kinetic energy on I (38% on I3 and 27% on I2), 17% on Tl and 14% on Sr. Under 40 cm⁻¹ the fit can be off by tens of cm⁻¹, and can hide a weak instability. A mode can be low because its atoms are heavy, so these shares needn't show which atom is held most loosely.", "At 600 K its phonons are strongly damped. Heat then also shifts their frequencies, which is left out, and can change the value by a third or more.", "In its harmonic spectrum, by frozen waves, a mode at Γ or on the zone's boundary is too soft, beside the calculation's noise, to be sure of its frequency or that it's real."]}, "run_times": {"this_property": ["Drawing of randomly displaced supercells: 1 s on 4 vCPUs (AMD EPYC).", "r²SCAN+rVV10 single point, 106 runs: from 13 s (39 atoms, 4 k-points) to 62 s (65 atoms, 4 k-points) on 16 vCPUs (Intel Xeon), summing to 41 min.", "r²SCAN+rVV10 single point, 6 runs (39 atoms, 2 k-points): 33 to 38 s each on 4 vCPUs (Intel Xeon), summing to 3.6 min.", "r²SCAN DFPT permittivity and Born charges with their ground state (13 atoms, 24 k-points, further k-points of its own for the field's response): 29 s on 16 vCPUs (Intel Xeon).", "phono3py and FourPhonon, phonon Boltzmann transport with three-phonon scattering and randomly sampled four-phonon processes, after a fit of force constants to given forces (13 atoms, 630 three-phonon q-points): 6.2 min on 16 vCPUs (AMD EPYC).", "Together these used 13 vCPU-hours."]}}